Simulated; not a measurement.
{"formula": "Ba3CaSn2", "space_group": "Ibam", "property": "infrared spectrum", "method": {"name": "r²SCAN, from the harmonic vibrations at Γ and the Born charges", "program": "dft", "known_error": "In our tests of r²SCAN on 200 measured infrared and Raman lines of 41 crystals, half of the frequencies were within 1.6% and nine in ten within 7%, soft ones worst, but no intensity was compared with a measurement."}, "notes": ["By symmetry, the optical modes are 4Ag + 6B1g + 4B2g + 4B3g, seen in Raman spectra alone; 3B1u + 5B2u + 5B3u, seen in infrared spectra alone; and 2Au, seen in neither.", "The lines are at their harmonic, transverse frequencies. Stability away from Γ wasn't calculated. Intensities are areas, averaged over directions and for a mole of the formula as it's written. A relative one has the largest as 100, and is null where symmetry forbids the line. Brackets give the direction of the field that is absorbed. Only the main shares of the kinetic energy are given.", "The values leave out spin–orbit coupling."], "caution": "Some of these results are doubtful; see the notes after them.", "structure": {"cell": {"a": 7.947, "b": 17.17, "c": 7.553}, "sites": [["Ba", "4a", 0, 0, 0.25], ["Ba", "8j", 0.2141, 0.3167, 0], ["Ca", "4b", 0.5, 0, 0.25], ["Sn", "8j", 0.2264, 0.6164, 0]], "relaxed_in": "r²SCAN", "starting_structure": "a calculated one from the Alexandria database"}, "values": {"infrared_active_lines": 13, "strongest_line_cm-1": 110, "its_intensity_km_per_mol": 198, "total_intensity_km_per_mol": 1254, "highest_polar_longitudinal_frequency_cm-1": 170, "lines": [{"frequency_cm-1": 39, "symmetry": "B3u (∥ a)", "relative_intensity": 31, "raman_active": false, "kinetic_energy": "Ba 61%, Sn 34%"}, {"frequency_cm-1": 41, "symmetry": "Au", "relative_intensity": null, "raman_active": false, "kinetic_energy": "Ba 100%"}, {"frequency_cm-1": 41, "symmetry": "B1u (∥ c)", "relative_intensity": 75, "raman_active": false, "kinetic_energy": "Ba 78%, Sn 21%"}, {"frequency_cm-1": 43, "symmetry": "Ag", "relative_intensity": null, "raman_active": true, "kinetic_energy": "Ba 100%"}, {"frequency_cm-1": 46, "symmetry": "B1g", "relative_intensity": null, "raman_active": true, "kinetic_energy": "Ba 68%, Sn 31%"}, {"frequency_cm-1": 48, "symmetry": "B2g", "relative_intensity": null, "raman_active": true, "kinetic_energy": "Ba 70%, Sn 27%"}, {"frequency_cm-1": 54, "symmetry": "B2u (∥ b)", "relative_intensity": 2, "raman_active": false, "kinetic_energy": "Ba 71%, Sn 23%"}, {"frequency_cm-1": 57, "symmetry": "B1g", "relative_intensity": null, "raman_active": true, "kinetic_energy": "Ba 73%, Sn 27%"}, {"frequency_cm-1": 58, "symmetry": "B3u (∥ a)", "relative_intensity": 41, "raman_active": false, "kinetic_energy": "Ba 75%, Sn 25%"}, {"frequency_cm-1": 58, "symmetry": "B3g", "relative_intensity": null, "raman_active": true, "kinetic_energy": "Ba 98%"}, {"frequency_cm-1": 61, "symmetry": "B3g", "relative_intensity": null, "raman_active": true, "kinetic_energy": "Sn 55%, Ba 44%"}, {"frequency_cm-1": 70, "symmetry": "B1g", "relative_intensity": null, "raman_active": true, "kinetic_energy": "Ba 50%, Sn 47%"}, {"frequency_cm-1": 72, "symmetry": "B2g", "relative_intensity": null, "raman_active": true, "kinetic_energy": "Ba 86%"}, {"frequency_cm-1": 73, "symmetry": "B2u (∥ b)", "relative_intensity": 2, "raman_active": false, "kinetic_energy": "Ba 65%, Sn 35%"}, {"frequency_cm-1": 78, "symmetry": "B1u (∥ c)", "relative_intensity": 29, "raman_active": false, "kinetic_energy": "Ba 60%, Sn 26%"}, {"frequency_cm-1": 79, "symmetry": "Ag", "relative_intensity": null, "raman_active": true, "kinetic_energy": "Ba 85%"}, {"frequency_cm-1": 81, "symmetry": "B3g", "relative_intensity": null, "raman_active": true, "kinetic_energy": "Ba 47%, Sn 39%"}, {"frequency_cm-1": 83, "symmetry": "B2g", "relative_intensity": null, "raman_active": true, "kinetic_energy": "Sn 55%, Ba 39%"}, {"frequency_cm-1": 89, "symmetry": "Au", "relative_intensity": null, "raman_active": false, "kinetic_energy": "Sn 100%"}, {"frequency_cm-1": 97, "symmetry": "Ag", "relative_intensity": null, "raman_active": true, "kinetic_energy": "Sn 91%"}, {"frequency_cm-1": 100, "symmetry": "B2u (∥ b)", "relative_intensity": 78, "raman_active": false, "kinetic_energy": "Ba 56%, Sn 44%"}, {"frequency_cm-1": 102, "symmetry": "B1g", "relative_intensity": null, "raman_active": true, "kinetic_energy": "Ba 52%, Sn 48%"}, {"frequency_cm-1": 103, "symmetry": "B3u (∥ a)", "relative_intensity": 39, "raman_active": false, "kinetic_energy": "Ba 56%, Sn 44%"}, {"frequency_cm-1": 109, "symmetry": "Ag", "relative_intensity": null, "raman_active": true, "kinetic_energy": "Sn 94%"}, {"frequency_cm-1": 110, "symmetry": "B2u (∥ b)", "relative_intensity": 100, "raman_active": false, "kinetic_energy": "Sn 58%, Ba 41%"}, {"frequency_cm-1": 111, "symmetry": "B3u (∥ a)", "relative_intensity": 55, "raman_active": false, "kinetic_energy": "Sn 57%, Ba 41%"}, {"frequency_cm-1": 115, "symmetry": "B1g", "relative_intensity": null, "raman_active": true, "kinetic_energy": "Ba 55%, Sn 45%"}, {"frequency_cm-1": 132, "symmetry": "B1u (∥ c)", "relative_intensity": 88, "raman_active": false, "kinetic_energy": "Ca 79%, Sn 18%"}, {"frequency_cm-1": 141, "symmetry": "B2g", "relative_intensity": null, "raman_active": true, "kinetic_energy": "Ca 89%"}, {"frequency_cm-1": 152, "symmetry": "B3g", "relative_intensity": null, "raman_active": true, "kinetic_energy": "Ca 85%"}, {"frequency_cm-1": 157, "symmetry": "B2u (∥ b)", "relative_intensity": 38, "raman_active": false, "kinetic_energy": "Ca 87%"}, {"frequency_cm-1": 164, "symmetry": "B3u (∥ a)", "relative_intensity": 55, "raman_active": false, "kinetic_energy": "Ca 87%"}, {"frequency_cm-1": 190, "symmetry": "B1g", "relative_intensity": null, "raman_active": true, "kinetic_energy": "Ca 97%"}]}, "ground_state": {"method": "r²SCAN", "program": "dft", "energy_above_hull_meV_per_atom": 58, "magnetic_order": "none"}, "notes_on_the_results": {"notes": ["The second strongest line, at 132 cm⁻¹, is 88% as strong as the strongest, so a small error could make them change places.", "The Born charges, as means over directions and each element's atoms, are 2.03 for Ba, 1.68 for Ca and −3.88 for Sn. A line's dipole needn't follow from the mean Born charges, since their principal values run from 0.88 to 2.96 for Ba.", "The remaining notes are on the crystal's structure and ground state.", "In r²SCAN, a gap as narrow as this crystal's is often half the real one, or less."]}, "run_times": {"this_property": ["r²SCAN DFPT Γ-point phonons, permittivity and Born charges with their ground state (12 atoms, 75 k-points, 600-point k-mesh for the density and further k-points of its own for the field's response): 4.0 min on 16 vCPUs (Intel Xeon)."]}}